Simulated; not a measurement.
{"material": "amorphous SiO₂/largely crystalline HfO₂ with an oxide layer of 75% Tm and 25% C", "family": "dipole layers between amorphous silica and largely crystalline hafnia", "design": {"dopant": "Tm", "codopant": "C", "share": 25}, "added_cations_1e14_per_cm2": {"C": 1.81, "Tm": 5.44}, "method": "Learned potentials made this structure. NEP89 quenched the two films, and PET-MAD relaxed them, and then, with every mass set to 25 u, melted the middle of the stack at 5000 K, held it at 3200 K for 4.5 ps, cooled it to 1400 K in 9 ps and then to 100 K, and relaxed it. r²SCAN in our DFT code at 500 eV (PAW, Γ point, dipole correction) then relaxed it for up to 12 steps, towards 0.12 eV/Å. Atoms tagged 0 stayed where the potentials put them, and those tagged 2 moved as one body. The undoped stacks' and crystalline oxides' values were calculated beforehand in our DFT code, with the same PAW files. A threshold shift is the vacuum step of a blank, which is the same stack with a layer of HfO₂, less this stack's. The learned potential is poor for open 4f shells, so it melted Lu in place of Tm, and only the DFT relaxation tells the two apart. There Tm is trivalent, with its 4f electrons held in the core, so their levels are left out of the gap. In trials with C alone, no chain of bonds joined the silica to the hafnia in 12 of 16 cells. The shift of such a cell is that of two separate faces with the oxide between them, and not of a bonded gate stack. About half of the carbon was free CO₂.", "check_against_measurements": "This method missed its check: for six elements, differences between mean shifts were 0.32 V off, where 0.25 was allowed and predicting no change gives 0.44. That supports a large change's direction, and not its size. The other quantities are unchecked. No measured shift was compared for C. No measured shift was compared for Tm.", "limits": "There is no silicon channel, gate metal or fixed charge, and the layer was put at the interface by hand. The potentials have no explicit long-range electrostatics. PET-MAD's energies favour large dipoles more than r²SCAN's do, so it probably exaggerates differences between layers. The slab's free faces can set its gap. The melt's height is fixed by an assumed volume for each oxide, which the added thickness mostly repeats.", "note": "This is one small glass. Its step scatters from glass to glass by 0.6 to 1.2 V, depending on the layer, so only the mean of many is a prediction. A state's shares are as our DFT code divides it among the atoms, and another division would give other shares.", "caution": "Some of these results are doubtful; see the notes after them.", "zero_of_the_shifts": "The blank only adds HfO₂ to HfO₂, which should shift nothing, yet its vacuum step lies 0.26 ± 0.05 V from that of the stack with no layer, for an unknown cause. So the zero of these shifts is unsure by about that much, and those from the blank were mostly more negative than the measured ones.", "threshold_shift_of_all_cells_V": {"mean": -0.318, "standard_error": 0.092, "cells": 124, "mean_from_the_stack_with_no_layer": -0.047}, "r2SCAN": {"vacuum_step_hafnia_less_silica_eV": -1.423, "slab_gap_eV": 4.313, "highest_filled_state_shares": {"Si": 0.0, "O": 0.95, "Hf": 0.05, "Tm": 0.0, "C": 0.0}, "lowest_empty_state_shares": {"Si": 0.01, "O": 0.39, "Hf": 0.6, "Tm": 0.0, "C": 0.0}, "threshold_shift_V": -0.372, "largest_force_left_eV_per_angstrom": 1.62, "dopants": {"C": {"effective_coordination_number": 2.96, "oxygen_bond_angstrom": 1.297, "share_of_its_oxygens_on_Si": 0.0, "share_of_its_oxygens_on_Hf": 0.33}, "Tm": {"effective_coordination_number": 5.24, "oxygen_bond_angstrom": 2.198, "share_of_its_oxygens_on_Si": 0.48, "share_of_its_oxygens_on_Hf": 0.44}}, "Si_O_Si_bridges": 41, "oxygens_on_one_Si": 15, "O_O_bonds": 0}, "structure_from_the_learned_potentials": {"cell_angstrom": [10.5, 10.5, 29.0], "elements": "Si O O Si O O Si O O O O O O O O O O O Si Si O Si O O O O Si Si O O Si O O Si Si O Si O Si Si O O O O Si Si O O O O O O O Si Si O O O Si Si Si O O Si O O O Si O O O Si O O O O Hf O O O O Hf O O O O Hf O O O O O O Hf O Hf O O Hf O O O O Hf Hf Hf Hf Hf O Hf Hf Hf Hf O Hf Hf Hf O Hf O O O O Hf O Hf O O O O O O O O O O Hf O O Hf O Hf O O Tm Tm Tm O O O Tm C O O O Tm O O Tm O O O O O C", "tags": "001001101000110110010000100110111011001001111000011011011100100101110101111211211112112222121222212212221121211121221122111221112212122211222112111111111111111111111", "positions_angstrom": [[9.808, 4.388, 5.969], [6.827, 3.411, 7.763], [9.649, 6.499, 12.077], [0.954, 9.727, 6.416], [6.502, 7.398, 5.42], [5.016, 6.901, 9.766], [2.982, 4.489, 9.137], [2.878, 5.903, 8.325], [8.583, 7.47, 9.771], [0.759, 0.532, 5.431], [5.803, 4.938, 5.972], [9.678, 7.114, 7.424], [4.478, 8.615, 15.367], [4.83, 0.595, 11.476], [9.866, 4.404, 7.584], [2.969, 8.288, 9.215], [0.478, 1.283, 14.519], [4.779, 7.23, 7.257], [6.358, 0.833, 6.404], [9.026, 1.653, 10.792], [8.28, 4.0, 5.575], [10.03, 7.358, 5.861], [0.396, 3.266, 5.476], [7.738, 0.859, 7.303], [6.211, 4.696, 10.097], [0.888, 8.255, 5.735], [6.811, 3.658, 6.166], [9.94, 6.937, 10.536], [0.556, 8.098, 10.362], [4.859, 0.7, 7.12], [10.431, 4.125, 9.101], [2.357, 10.002, 11.09], [5.127, 5.978, 12.331], [3.263, 0.778, 7.555], [5.828, 3.516, 9.043], [3.551, 4.907, 10.652], [3.914, 7.117, 8.6], [10.159, 9.804, 7.438], [5.949, 1.806, 11.536], [6.037, 6.415, 6.616], [4.265, 3.652, 8.582], [1.091, 4.572, 12.419], [5.871, 2.217, 9.957], [1.54, 3.752, 9.09], [0.937, 6.361, 19.984], [0.844, 1.93, 6.281], [7.196, 6.24, 7.774], [6.655, 10.052, 5.423], [10.175, 5.834, 5.294], [2.664, 2.086, 11.329], [10.374, 5.559, 9.817], [2.39, 1.992, 6.844], [2.599, 7.538, 11.855], [3.335, 0.759, 10.757], [7.415, 8.677, 5.818], [7.592, 1.576, 11.564], [9.974, 1.317, 12.145], [3.343, 0.877, 9.14], [9.21, 0.554, 7.95], [8.287, 7.394, 8.192], [9.678, 0.611, 13.729], [6.299, 2.237, 5.56], [8.869, 8.301, 5.173], [2.142, 8.452, 10.644], [10.222, 1.77, 7.481], [9.621, 3.04, 10.092], [5.632, 2.737, 12.851], [5.116, 5.67, 10.801], [7.6, 8.695, 7.46], [9.084, 0.567, 9.577], [2.43, 9.941, 7.084], [10.314, 5.368, 13.114], [3.344, 0.053, 15.581], [8.441, 3.516, 16.715], [2.218, 3.022, 19.311], [6.302, 9.014, 23.816], [2.647, 4.216, 17.785], [2.756, 6.004, 16.666], [2.804, 9.017, 23.818], [4.674, 5.089, 18.078], [8.585, 8.338, 19.022], [7.82, 6.771, 19.772], [6.041, 1.904, 15.465], [4.549, 6.612, 21.813], [7.746, 8.71, 15.871], [3.6, 7.969, 18.596], [4.547, 2.614, 23.389], [9.8, 6.576, 23.774], [1.051, 9.336, 22.004], [2.801, 3.762, 23.827], [6.797, 2.682, 18.798], [6.298, 1.321, 23.76], [2.876, 0.08, 20.067], [2.801, 10.451, 22.284], [1.043, 1.366, 21.804], [6.303, 10.452, 22.287], [4.547, 1.361, 21.804], [8.209, 5.419, 18.316], [9.802, 10.456, 22.29], [9.802, 9.019, 23.822], [6.27, 5.375, 20.141], [4.552, 9.334, 21.998], [8.051, 1.365, 21.808], [4.552, 7.868, 23.394], [1.298, 1.347, 19.653], [7.988, 1.365, 19.61], [1.048, 2.614, 23.394], [4.592, 3.055, 14.683], [6.296, 3.762, 23.817], [1.852, 7.525, 17.532], [4.557, 6.44, 19.67], [9.868, 4.094, 18.005], [8.054, 7.868, 23.395], [0.934, 3.324, 16.856], [6.299, 5.202, 22.293], [2.799, 5.203, 22.3], [4.755, 9.687, 19.371], [9.936, 0.154, 20.095], [1.051, 7.87, 23.399], [9.799, 1.323, 23.765], [0.92, 5.599, 18.328], [8.251, 6.609, 15.48], [5.94, 7.906, 19.707], [9.801, 5.206, 22.301], [8.054, 6.614, 21.812], [9.878, 9.563, 18.33], [2.573, 5.757, 20.134], [0.044, 8.301, 16.878], [8.052, 4.088, 22.007], [8.055, 9.337, 22.002], [0.924, 7.89, 19.38], [2.801, 6.575, 23.77], [6.413, 0.123, 20.182], [2.797, 1.32, 23.755], [1.05, 4.089, 22.012], [6.304, 6.572, 23.765], [6.655, 4.285, 17.701], [6.021, 4.44, 15.749], [4.546, 4.085, 22.002], [8.049, 2.616, 23.394], [9.798, 3.765, 23.826], [1.882, 1.608, 16.009], [8.384, 0.357, 17.856], [1.047, 6.617, 21.816], [2.952, 5.73, 12.676], [4.676, 6.273, 15.792], [7.79, 3.205, 14.709], [9.757, 2.644, 19.306], [8.366, 1.154, 14.476], [9.807, 9.544, 13.625], [9.912, 7.927, 14.882], [7.484, 7.445, 16.056], [0.521, 6.297, 14.242], [6.498, 7.07, 16.782], [9.264, 4.252, 13.605], [6.775, 0.177, 16.332], [9.913, 5.702, 20.236], [2.758, 2.333, 14.258], [1.302, 2.503, 12.732], [1.05, 0.546, 17.766], [2.316, 8.637, 15.867], [3.481, 2.818, 16.619], [3.838, 4.927, 14.429], [5.257, 10.313, 17.692], [3.418, 9.278, 15.593]]}, "structure_after_r2SCAN": {"cell_angstrom": [10.5, 10.5, 29.0], "elements": "Si O O Si O O Si O O O O O O O O O O O Si Si O Si O O O O Si Si O O Si O O Si Si O Si O Si Si O O O O Si Si O O O O O O O Si Si O O O Si Si Si O O Si O O O Si O O O Si O O O O Hf O O O O Hf O O O O Hf O O O O O O Hf O Hf O O Hf O O O O Hf Hf Hf Hf Hf O Hf Hf Hf Hf O Hf Hf Hf O Hf O O O O Hf O Hf O O O O O O O O O O Hf O O Hf O Hf O O Tm Tm Tm O O O Tm C O O O Tm O O Tm O O O O O C", "tags": "001001101000110110010000100110111011001001111000011011011100100101110101111211211112112222121222212212221121211121221122111221112212122211222112111111111111111111111", "positions_angstrom": [[9.808, 4.388, 5.969], [6.827, 3.411, 7.763], [9.717, 6.39, 12.035], [0.954, 9.727, 6.416], [6.502, 7.398, 5.42], [5.007, 6.865, 9.781], [2.994, 4.495, 9.148], [2.878, 5.903, 8.325], [8.579, 7.475, 9.779], [0.759, 0.532, 5.431], [5.803, 4.938, 5.972], [9.678, 7.114, 7.424], [5.369, 8.844, 14.581], [4.947, 0.468, 11.356], [9.866, 4.404, 7.584], [2.986, 8.3, 9.215], [0.588, 0.934, 14.197], [4.779, 7.23, 7.257], [6.358, 0.833, 6.404], [9.099, 1.61, 10.681], [8.28, 4.0, 5.575], [10.03, 7.358, 5.861], [0.396, 3.266, 5.476], [7.738, 0.859, 7.303], [6.17, 4.637, 10.183], [0.888, 8.255, 5.735], [6.811, 3.658, 6.166], [9.959, 6.943, 10.482], [0.568, 8.1, 10.335], [4.859, 0.7, 7.12], [10.461, 4.119, 9.066], [2.391, 10.006, 11.113], [5.135, 6.065, 12.412], [3.263, 0.778, 7.555], [5.83, 3.516, 9.037], [3.568, 4.92, 10.664], [3.914, 7.117, 8.6], [10.159, 9.804, 7.438], [6.05, 1.686, 11.345], [6.037, 6.415, 6.616], [4.265, 3.652, 8.582], [1.125, 4.374, 11.906], [5.959, 2.121, 9.795], [1.56, 3.755, 9.049], [1.269, 5.981, 19.256], [0.844, 1.93, 6.281], [7.196, 6.24, 7.774], [6.655, 10.052, 5.423], [10.175, 5.834, 5.294], [2.86, 2.115, 11.155], [10.356, 5.561, 9.764], [2.39, 1.992, 6.844], [2.601, 7.511, 11.816], [3.429, 0.699, 10.713], [7.415, 8.677, 5.818], [7.692, 1.541, 11.475], [10.109, 1.141, 11.895], [3.382, 0.775, 9.116], [9.21, 0.554, 7.95], [8.287, 7.394, 8.192], [9.859, 0.257, 13.358], [6.299, 2.237, 5.56], [8.869, 8.301, 5.173], [2.154, 8.461, 10.632], [10.222, 1.77, 7.481], [9.651, 3.002, 10.005], [5.802, 2.664, 12.6], [5.105, 5.676, 10.869], [7.6, 8.695, 7.46], [9.083, 0.478, 9.542], [2.43, 9.941, 7.084], [10.38, 5.013, 12.75], [3.522, -0.39, 15.068], [8.676, 3.134, 16.067], [2.461, 2.675, 18.788], [6.658, 8.626, 23.144], [2.967, 3.875, 17.288], [3.313, 5.631, 16.176], [3.159, 8.629, 23.146], [4.973, 4.51, 17.686], [9.052, 7.754, 18.08], [8.142, 6.421, 19.112], [6.222, 1.533, 15.058], [4.904, 6.223, 21.142], [8.198, 8.241, 15.357], [3.959, 7.63, 18.052], [4.902, 2.225, 22.718], [10.156, 6.187, 23.103], [1.406, 8.948, 21.333], [3.156, 3.374, 23.156], [7.147, 2.285, 18.219], [6.653, 0.932, 23.089], [3.201, -0.283, 19.443], [3.156, 10.063, 21.613], [1.398, 0.977, 21.133], [6.658, 10.064, 21.616], [4.902, 0.973, 21.133], [8.466, 5.009, 17.689], [10.157, 10.067, 21.619], [10.158, 8.631, 23.151], [6.64, 4.996, 19.508], [4.907, 8.946, 21.327], [8.406, 0.976, 21.137], [4.908, 7.479, 22.723], [1.6, 0.979, 19.056], [8.336, 0.931, 18.924], [1.403, 2.225, 22.723], [4.682, 2.665, 14.375], [6.651, 3.374, 23.146], [2.352, 7.184, 16.839], [4.915, 6.05, 19.029], [10.124, 3.707, 17.348], [8.409, 7.48, 22.724], [1.213, 2.956, 16.271], [6.654, 4.814, 21.622], [3.155, 4.815, 21.629], [5.072, 9.329, 18.782], [10.261, -0.293, 19.432], [1.407, 7.481, 22.728], [10.154, 0.935, 23.094], [1.235, 5.251, 17.611], [8.531, 6.118, 14.923], [6.336, 7.507, 19.039], [10.156, 4.817, 21.63], [8.409, 6.225, 21.141], [10.261, 9.171, 17.628], [2.894, 5.359, 19.423], [0.705, 8.164, 16.046], [8.407, 3.699, 21.336], [8.41, 8.948, 21.331], [1.293, 7.513, 18.652], [3.156, 6.186, 23.099], [6.782, -0.3, 19.54], [3.152, 0.932, 23.084], [1.405, 3.701, 21.341], [6.659, 6.184, 23.094], [6.901, 3.866, 17.125], [6.179, 4.106, 15.154], [4.901, 3.696, 21.331], [8.404, 2.228, 22.723], [10.153, 3.376, 23.155], [2.099, 1.194, 15.586], [8.712, -0.098, 17.205], [1.402, 6.228, 21.145], [2.72, 5.633, 12.618], [5.053, 5.991, 14.73], [7.819, 2.747, 14.123], [10.076, 2.238, 18.647], [8.476, 0.644, 14.069], [10.07, 9.227, 13.038], [10.113, 7.596, 14.278], [7.789, 6.99, 15.476], [0.736, 5.765, 13.931], [6.688, 6.707, 16.066], [9.412, 3.799, 13.087], [6.979, -0.305, 15.664], [10.281, 5.282, 19.554], [2.933, 1.846, 13.844], [1.386, 2.324, 12.515], [1.386, 0.116, 17.211], [3.435, 7.832, 15.048], [3.724, 2.351, 16.223], [3.793, 4.418, 13.98], [5.494, 9.985, 17.12], [4.124, 8.991, 14.892]]}, "notes_on_the_results": {"known_limit": "Where our DFT code holds a lanthanide's 4f shell in the core, it uses pslibrary's PAW files with an added f projector. That projector was set by agreement with VASP, so a repeat in VASP isn't wholly independent. "}, "run_times": ["melt and quench of 2 cells with the learned potential PET-MAD, 64 runs (165 atoms): 2,733 to 6,020 s each on 4 vCPUs (AMD EPYC).", "r²SCAN relaxation in our DFT code, 126 runs (165 atoms): 150 to 1,183 s each on 16 vCPUs (AMD EPYC, Intel Xeon).", "HSE06 single point in our DFT code, 4 runs (165 atoms): 540 to 1,807 s each on 16 vCPUs (AMD EPYC, Intel Xeon)."]}